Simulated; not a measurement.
{"formula": "Ba2Nd2Fe4O11", "space_group": "Cmmm", "property": "band gap and magnetic moments under pressure", "method": {"name": "r²SCAN+U (U = 2.5 eV on Fe), from cells of slightly less and more volume with the shape and atoms relaxed, at 0 K", "program": "our DFT code", "known_error": "In our tests of r²SCAN on nine mostly stiff crystals without moments, the gap's dE/d ln V was on average 1.0 eV from the measured one and its dE/dP 7 meV per GPa, though a soft crystal's error per GPa can be many times that, and those tests say nothing of a magnet's slopes; none of those tests used our PAW files with 4f in the core."}, "notes": ["With 4f held in the core, the band edges are those of the other electrons, and the real crystal may have a 4f level between them.", "The remaining notes are on the crystal's structure and ground state.", "Nd is calculated as trivalent, with its 4f electrons held in the core, so their moment and levels are left out. Its PAW file is pslibrary's, regenerated with an added f projector that was set by agreement with VASP.", "In our tests on oxides, the gap in r²SCAN with a U missed measured ones by 0.5 eV on average, and was about as often too wide as too narrow.", "r²SCAN+U can choose the wrong magnetic order, or give one to a crystal that really has none."], "caution": "Some of these results are doubtful; see the notes after them.", "values": {"gap_slope_with_pressure_meV_per_GPa": -7.3, "gap_slope_with_log_volume_eV": 1.15, "least_direct_gap_slope_with_log_volume_eV": null, "log_moment_slope_with_log_volume": 0.14, "hydrostatic_bulk_modulus_GPa": 159}, "structure": {"cell": {"a": 7.989, "b": 15.591, "c": 3.905}, "sites": [["Ba", "4e", 0.25, 0.25, 0], ["Nd", "4g", 0.27, 0, 0], ["Fe", "4j", 0, 0.125, 0.5], ["Fe", "4j", 0, 0.3761, 0.5], ["O", "2c", 0.5, 0, 0.5], ["O", "4i", 0, 0.0922, 0], ["O", "4i", 0, 0.3818, 0], ["O", "4j", 0, 0.2473, 0.5], ["O", "8q", 0.2411, 0.1055, 0.5]], "relaxed_in": "r²SCAN+U (U = 2.5 eV on Fe)", "starting_structure": "a measured one from the Crystallography Open Database"}, "ground_state": {"method": "r²SCAN+U", "program": "our DFT code", "energy_above_hull_meV_per_atom": 2, "band_gap_eV": 2.33, "magnetic_order_without_4f_moments": "antiferromagnetic"}, "notes_on_the_results": {"notes": ["With 2% less and more volume (steps of 0.02 in ln V), and the shape and atoms relaxed, in the same magnetic order, the pressure changes by +3.31 and −3.03 GPa, which is a bulk modulus of 159 GPa. Each 1% of volume changes a by 0.30%, b by 0.39% and c by 0.32%.", "The r²SCAN+U gap changes by −26 meV when squeezed and by +20 meV when stretched, so dE/d ln V is 1.15 eV and dE/dP is −7.3 meV per GPa.", "The least direct gap changes by −35 meV when squeezed and by +26 meV when stretched. Those make no single slope. The squeezed side alone gives a dE/d ln V of 1.73 eV and the stretched side 1.28, and neither counts as a result.", "The integral of the spin density's size, which is 0.92 μB per atom, changes by −0.29% when squeezed and by +0.27% when stretched, so d ln m/d ln V is 0.14.", "The remaining notes are on the crystal's structure and ground state.", "The crystal's relaxation began in space group Pmna with 38 atoms in the primitive cell, and ended within 0.03 Å of the higher symmetry of space group Cmmm."]}, "run_times": {"this_property": ["Our DFT code, r²SCAN+U relaxation in a fixed cell, 6 runs (76 atoms, 48 k-points, spin-polarised): from 2.2 min (1 step) to 6.1 min (5 steps) on 16 vCPUs (AMD EPYC), summing to 24 min.", "Our DFT code, r²SCAN+U single point, 3 runs (38 atoms, 75 k-points, spin-polarised): 22 to 27 s each on 16 vCPUs (AMD EPYC), summing to 75 s.", "Our DFT code, r²SCAN+U single point with band energies, 3 runs (38 atoms, 75 k-points, spin-polarised): from 33 s (bands at 28 k-points) to 47 s (bands at 34 k-points) on 16 vCPUs (AMD EPYC), summing to 2.1 min.", "Together these used 7.4 vCPU-hours."]}}